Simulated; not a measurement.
{"formula": "Na2Pr4O2Cl9", "space_group": "P2_1/m", "property": "band gap and magnetic moments under pressure", "method": {"name": "r²SCAN, from cells of slightly less and more volume with the shape and atoms relaxed, at 0 K", "program": "our DFT code", "known_error": "In our tests of r²SCAN on nine mostly stiff crystals without moments, the gap's dE/d ln V was on average 1.0 eV from the measured one and its dE/dP 7 meV per GPa, though a soft crystal's error per GPa can be many times that, and those tests say nothing of a magnet's slopes; none of those tests used our PAW files with 4f in the core."}, "notes": ["With 4f held in the core, the band edges are those of the other electrons, and the real crystal may have a 4f level between them.", "The remaining notes are on the crystal's structure and ground state.", "Pr is calculated as trivalent, with its 4f electrons held in the core, so their moment and levels are left out. Its PAW file is pslibrary's, regenerated with an added f projector that was set by agreement with VASP.", "Pr's filled 4f level can really lie above the anions' bands, and narrow the gap greatly.", "r²SCAN can choose the wrong magnetic order, or give one to a crystal that really has none."], "caution": "The crystal's structure or ground state is in some doubt; see the notes after the results.", "structure": {"cell": {"a": 8.238, "b": 11.588, "c": 9.291, "beta": 106.98}, "sites": [["Na", "4f", 0.2265, 0.0169, 0.4319], ["Pr", "2e", 0.3668, 0.25, 0.7801], ["Pr", "2e", 0.3883, 0.25, 0.1646], ["Pr", "4f", 0.278, 0.5473, 0.9543], ["O", "4f", 0.4467, 0.1191, 0.9856], ["Cl", "2e", 0.3188, 0.25, 0.4581], ["Cl", "2e", 0.7376, 0.25, 0.8574], ["Cl", "2e", 0.7615, 0.25, 0.2472], ["Cl", "4f", 0.0966, 0.0799, 0.684], ["Cl", "4f", 0.1027, 0.0961, 0.121], ["Cl", "4f", 0.5008, 0.5035, 0.7009]], "relaxed_in": "r²SCAN", "starting_structure": "a measured one from the Crystallography Open Database"}, "values": {"gap_slope_with_pressure_meV_per_GPa": -58.4, "gap_slope_with_log_volume_eV": 2.02, "least_direct_gap_slope_with_log_volume_eV": 1.95, "log_moment_slope_with_log_volume": 0.03, "hydrostatic_bulk_modulus_GPa": 34.6}, "ground_state": {"method": "r²SCAN", "program": "our DFT code", "energy_above_hull_meV_per_atom": 34, "band_gap_eV": 0.91, "magnetic_order_without_4f_moments": "ferromagnetic", "kind_of_order_is_decided_in_this_method": false}, "notes_on_the_results": {"notes": ["With 2% less and more volume (steps of 0.02 in ln V), and the shape and atoms relaxed, in the same magnetic order, the pressure changes by +0.73 and −0.65 GPa, which is a bulk modulus of 34.6 GPa. Each 1% of volume changes a by 0.36%, b by 0.27% and c by 0.35%, and the angles too.", "The r²SCAN gap changes by −39 meV when squeezed and by +41 meV when stretched, so dE/d ln V is 2.02 eV and dE/dP is −58.4 meV per GPa.", "The least direct gap changes by −40 meV when squeezed and by +38 meV when stretched, so its dE/d ln V is 1.95 eV and its dE/dP is −56.2 meV per GPa.", "The integral of the spin density's size, which is 0.06 μB per atom, changes by −0.06% when squeezed and by +0.06% when stretched, so d ln m/d ln V is 0.03. The net moment doesn't change.", "The remaining notes are on the crystal's structure and ground state.", "The magnetic order is undecided, since a rougher run with opposed spins, which are slight within the atomic spheres, ended near or below parallel spins and wasn't followed up.", "Where a spin is spread over several atoms, as here, the gap in r²SCAN was typically about half of HSE06's in our tests."]}, "run_times": {"this_property": ["Our DFT code, r²SCAN relaxation in a fixed cell, 7 runs (34 atoms, 48 k-points, spin-polarised): from 78 s (4 steps) to 2.7 min (5 steps) on 16 vCPUs, summing to 14 min.", "Our DFT code, r²SCAN single point with band energies, 3 runs (34 atoms, 48 k-points, bands at 26 k-points, spin-polarised): 62 to 78 s each on 16 vCPUs, summing to 3.5 min.", "Together these used 4.5 vCPU-hours."]}}